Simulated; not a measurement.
{"step": "CH3C(CH)OH* → CH3C(CH)O* + H*", "face": "Mo(110)", "about": "Part of a network of reactions for the thermal atomic layer deposition of Mo on itself. The slab was cut from the crystal at rev-vdW-DF2's lattice (a = 3.149 Å), and is 6.7 Å thick, with its lowest 50% of atoms held. In rev-vdW-DF2's tests of this slab with Cl, CO and an adatom, a finer k-mesh than the energies' moved an energy of adsorption by up to 0.03 eV (1.5%), a wider cell (where the site was the same) by 0.02 eV (0.8%), and more held layers by 0.02 eV (0.9%), where the percentages are of those energies' mean size. ", "method": "Plane-wave PAW DFT in our DFT code. rev-vdW-DF2 made the structures and vibrations, from starts that learned potentials proposed, and r²SCAN+rVV10, optB88-vdW and RPBE are single points on those structures. optB88-vdW is close kin to rev-vdW-DF2, so their agreement shows little, and RPBE has no dispersion, so it binds large fragments too weakly. A star marks what is adsorbed. Each fragment is alone in its cell on a clean face, where a film that grows is crowded and rough. Energies are electronic, with no zero-point energy unless they say so. The slab is Mo64, with its lowest 32 atoms held, in a cell of 1.12 nm² by 25 Å, with a dipole correction. Its k-mesh is 2×2 shifted for structures and 3×3 for energies, which are extrapolated from a Gaussian smearing of 0.2 eV. Each energy had a search for lower electronic states. rev-vdW-DF2's also tested for a magnet, and the other methods have spin only where it found one. Wavenumbers are with the slab held still, so by the reduced mass the stretch of a bond to one of its atoms is too low, by up to about half where that atom is much the lighter. Reactants and products are each at their lowest found, and apart, from runs that aren't among those timed here. Atoms count as bonded within 1.22 times the sum of their covalent radii plus 0.1 Å, and hollows of different stacking aren't told apart.", "search": "The learned potential PET-MAD began 18 scans and 40 guesses with the bonds half made, and refined the lowest, which it also tried at 24 other places. Another learned potential climbed from 32 copies of the lowest tops. DFT tried 4 of the lowest paths, and a lower one may exist. Moves between sites and conformers are taken to be faster than the step. One calculator jumped between all these structures, which is the likely cause of any warning on its trajectory's energy.", "known_errors": ["Against 15 barriers of small molecules on Ru, Rh, Ir and NiAl, derived from measurements (three are those of functionals that match molecular beams, one of them RPBE), the mean absolute error was 0.41 eV (46% of the mean size) in rev-vdW-DF2, 0.50 (55%) in r²SCAN+rVV10, 0.35 (39%) in optB88-vdW and 0.16 (18%) in RPBE. On average rev-vdW-DF2 put the 7 from the gas 0.56 eV (77%) too low, the 5 splittings on the surface 0.29 eV (31%) too low and the 3 recombinations 0.28 eV (22%) too high. In rev-vdW-DF2, 29 differences between them of over 0.2 eV (0.87 on average) were 58% off, and 86% had the right sign. So rev-vdW-DF2 missed our pass mark (0.2 eV and 25%, with differences under 50% off and 85% right in sign). RPBE met it. Trends between faces are barely tested. No measured case had a halogen, a precursor or a large ligand, or was on Mo or a silicide.", "A random 162 steps were searched again on PET-MAD alone, about three times as hard and from another seed. In rev-vdW-DF2 its top was over 0.1 eV lower (about 14% of a typical barrier) in 24, and that much higher in 11. Only 10 of the lower ones were converged saddles that lead to the products, and those were at most 0.5 eV lower.", "As a test of the program alone, VASP made r²SCAN+rVV10 single points on the same structures for 1099 steps of smaller fragments without spin. Its barriers differed from our DFT code's by a mean 0.004 eV (0.6% of their mean size), and by at most 0.03."], "outcome": "The top is a saddle that was converged on DFT's forces, with a negative curvature along its mode. DFT relaxations from its two sides gave the structures before and after it. Those could stop at 0.05 eV/Å, so either may be a shelf and no true minimum.", "top_above_the_reactants_eV": {"rev-vdW-DF2": 0.47, "r²SCAN+rVV10": 0.51, "optB88-vdW": 0.51, "RPBE": 0.49, "range": "0.04 eV, 8% of their mean size (0.04 eV without RPBE)"}, "reaction_energy_eV": {"rev-vdW-DF2": -1.04, "r²SCAN+rVV10": -1.15, "optB88-vdW": -1.03, "RPBE": -0.94, "range": "0.21 eV, 20% of their mean size (0.12 eV without RPBE)", "signs": "agree"}, "rates": {"about": "By transition-state theory, at kT/h over the highest in free energy of the top and the two sides, with no tunnelling, diffusion or count of equivalent paths. Where two fragments meet, a constant is per site, and is to be multiplied by both coverages. The adsorbate's atoms vibrate harmonically on a rigid slab, with imaginary modes and those under 50 cm⁻¹ raised to that, which understates the entropy of what is loosely bound.", "°C": [200, 300, 400], "forward": {"rev-vdW-DF2_zero_point_change_to_the_top_eV": -0.19, "rev-vdW-DF2_prefactor_over_the_top_at_300_°C_per_s": "1.1e+13", "log10_rate_constant_per_s": {"rev-vdW-DF2": [10.0, 10.6, 11.0], "r²SCAN+rVV10": [9.5, 10.2, 10.7], "optB88-vdW": [9.5, 10.2, 10.7], "RPBE": [9.7, 10.3, 10.8], "range": [0.5, 0.4, 0.3], "range_without_RPBE": [0.5, 0.4, 0.3]}}, "backward": {"rev-vdW-DF2_zero_point_change_to_the_top_eV": -0.06, "rev-vdW-DF2_prefactor_over_the_top_at_300_°C_per_s": "1.3e+13", "log10_rate_constant_per_s": {"rev-vdW-DF2": [-2.3, 0.4, 2.4], "r²SCAN+rVV10": [-4.0, -1.0, 1.2], "optB88-vdW": [-2.8, 0.1, 2.0], "RPBE": [-1.6, 1.0, 2.9], "range": [2.4, 2.0, 1.7], "range_without_RPBE": [1.7, 1.4, 1.2]}}}, "in_rev-vdW-DF2": {"apart": {"CH3C(CH)OH*": "C to 3 Mo; H to 1 Mo; C to 1 Mo; O to 1 Mo", "CH3C(CH)O*": "C to 3 Mo; C to 2 Mo; O to 2 Mo", "H*": "H to 3 Mo"}, "along_the_path": {"before": {"eV_against_the_top_on_the_structures_mesh": -0.46, "parting_O8–H9_Å": 0.98, "bonded": "C to 3 Mo; H to 1 Mo; C to 1 Mo; O to 1 Mo"}, "top": {"eV_against_the_top_on_the_structures_mesh": 0.0, "parting_O8–H9_Å": 1.29, "bonded": "C to 3 Mo; H to 1 Mo (×2); C to 1 Mo; O to 1 Mo"}, "after": {"eV_against_the_top_on_the_structures_mesh": -1.53, "parting_O8–H9_Å": 2.76, "bonded": "C to 3 Mo; C to 1 Mo; O to 2 Mo; H to 3 Mo"}}, "at_the_top": {"bonds_to_the_slab_Å": {"C1–Mo(s)": [2.21, 2.23, 2.28], "H2–Mo(s)": [2.15], "C3–Mo(s)": [2.4], "O8–Mo(s)": [2.13], "H9–Mo(s)": [2.13]}, "own_bonds_Å": {"C1–H2": 1.14, "C1–C3": 1.44, "C3–C4": 1.51, "C4–H5": 1.1, "C4–H6": 1.1, "C4–H7": 1.1, "C3–O8": 1.4}, "bader_charge_e": -1.15, "bader_charges_e": {"C1": -0.67, "H2": 0.01, "C3": 0.33, "C4": 0.04, "H5": 0.02, "H6": 0.01, "H7": 0.02, "O8": -1.02, "H9": 0.1}, "work_function_eV": {"clean": 4.84, "with_it": 4.57}, "d_band_centre_of_the_bonded_atoms_when_clean_eV": -0.21, "largest_move_of_a_slab_atom_Å": 0.17, "wavenumbers_cm-1": "1389i 94 120 199 220 245 263 358 479 498 520 636 777 900 961 979 989 1036 1167 1262 1348 1412 1428 2565 2916 2995 3029", "structure_Å": "C1 0.00 0.00 1.49; H2 -0.71 0.67 2.08; C3 1.28 -0.16 2.13; C4 1.71 0.64 3.33; H5 2.81 0.66 3.41; H6 1.35 1.68 3.26; H7 1.31 0.18 4.24; O8 1.81 -1.46 2.17; H9 0.99 -2.23 1.54; Mo(s) 1.45 0.99 0.03; Mo(s) -1.33 1.06 0.06; Mo(s) -0.44 -1.58 0.01; Mo(s) 2.45 -1.58 0.13"}}, "run_times": ["a search for a fragment's poses with the learned potential PET-MAD (73 atoms): 408 s on 16 vCPUs (Intel Xeon).", "a search for a step's saddles with the learned potential PET-MAD (73 atoms): 303 s on 16 vCPUs (AMD EPYC).", "rev-vdW-DF2 search for a saddle and its ends in our DFT code, with the learned potential PET-MAD choosing the steps, 2 runs (73 atoms): 377 to 1,177 s each on 16 vCPUs (AMD EPYC, Intel Xeon).", "rev-vdW-DF2 relaxation of a slab in our DFT code (64 atoms): 29 s on 16 vCPUs (AMD EPYC).", "rev-vdW-DF2 single point on a slab in our DFT code, with a search for lower electronic states, 3 runs (64 to 73 atoms): 20 to 302 s each on 16 vCPUs (AMD EPYC).", "r²SCAN+rVV10 single point on a slab in our DFT code, with a search for lower electronic states, 2 runs (64 to 73 atoms): 165 to 166 s each on 16 vCPUs (AMD EPYC).", "optB88-vdW single point on a slab in our DFT code, with a search for lower electronic states, 2 runs (64 to 73 atoms): 41 to 86 s each on 16 vCPUs (AMD EPYC, Intel Xeon).", "RPBE single point on a slab in our DFT code, with a search for lower electronic states, 2 runs (64 to 73 atoms): 45 to 46 s each on 16 vCPUs (AMD EPYC).", "searches for saddles and their ends with a learned potential, and not DFT (73 atoms): 16 s on one shared H100.", "rev-vdW-DF2 force constants of an adsorbate by finite differences in our DFT code, 2 runs (73 atoms): 313 to 467 s each on 16 vCPUs (AMD EPYC)."]}